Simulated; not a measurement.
{"formula": "RbAgTcF6", "space_group": "P-31c", "property": "magnetic ground state among collinear orders", "method": {"name": "r²SCAN", "program": "dft", "known_error": "On insulators without a U in our tests, it told rightly whether a magnet has a net moment or is an antiferromagnet in 124 of 135, missed measured ordered moments by 0.4 μB on average, and gave an order to 9 of 22 that really have none. Its competing phases and elements may have used any of our builds. Put on one zero, their energies agreed within 0.13 meV per atom in nine of ten, but about one magnetic run in fifty ended in another state."}, "notes": ["The moments are spins alone, and a site's is that within a sphere whose radius is about 0.4 of its atom's shortest bond. That holds only a third to three quarters of a 4d or 5d ion's spin."], "caution": "Some of these results are doubtful; see the notes after them.", "structure": {"cell": {"a": 6.425, "c": 7.885}, "sites": [["Rb", "2c", "1/3", "2/3", 0.25], ["Ag", "2b", 0, 0, 0], ["Tc", "2d", "2/3", "1/3", 0.25], ["F", "12i", 0.096, 0.4066, 0.6097]], "relaxed_in": "r²SCAN", "starting_structure": "a calculated one from the Alexandria database"}, "values": {"magnetic_order": "ferromagnetic", "kind_of_order_is_decided_in_this_method": false, "net_moment_μB_per_formula_unit": 3.0, "magnetisation_T": 0.25, "site_moments_μB": {"Tc": 1.73, "F": 0.07}, "list_of_orders": [{"order": "spins opposed in 1/3 of the Tc–Tc pairs at 5.41 Å and 2/3 at 6.42 Å", "energy_meV_per_magnetic_atom": -0.1}, {"order": "parallel spins", "energy_meV_per_magnetic_atom": 0}, {"order": "spins opposed in half of the Tc–Tc pairs at 5.41 Å and 2/3 at 6.42 Å", "energy_meV_per_magnetic_atom": 0.1}, {"order": "spins opposed in 2/3 of the Tc–Tc pairs at 5.41 Å and 2/3 at 6.42 Å", "energy_meV_per_magnetic_atom": 0.2}, {"order": "spins opposed in all of the Tc–Tc pairs at 5.41 Å and none at 6.42 Å", "energy_meV_per_magnetic_atom": 0.5}]}, "ground_state": {"method": "r²SCAN", "program": "dft", "energy_above_hull_meV_per_atom": 42}, "notes_on_the_results": {"notes": ["By their coarse meshes of k-points, the list's energies can be several meV off.", "The lowest orders that were compared lie within 1 meV per magnetic atom of each other, so in this method the crystal would order only below about 10 K, if at all, unless other pairs of spins couple more strongly.", "The magnetic order is undecided, since the lowest states are too close to rank with confidence. One of them has opposed spins and no net moment, and the values are for another.", "No state is clearly lower than this one, of those found from seven collinear starts. The list's distances and energies, per Tc, are from rougher runs with fewer k-points, on the structure relaxed from parallel spins. With the full k-points, and relaxed only where that promised a gain, the best other state lies 0.1 meV per Tc lower. That is so slight that parallel spins are shown by convention. The gap depends on the order: in r²SCAN and on the same k-points, another state, with opposed spins and no net moment, has a gap that is 0.09 eV wider. The list leaves out further states, from +0.3 up.", "Without a U, the gap in r²SCAN of a compound with moments on an open d shell can be several times too narrow."]}}